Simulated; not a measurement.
{"formula": "K3PaSn2S6", "space_group": "C2/m", "property": "point defect", "of": {"defect": "In on Sn's site"}, "method": {"name": "HSE06 supercell at one k-point, with the atoms held where r²SCAN+rVV10 left them after a search in PBEsol, and corrected for its size", "program": "VASP 6.6.1, with our DFT code for the band gap and the permittivities, and pydefect 0.10.1 for the correction"}, "notes": ["Charges from +1 to −1 were calculated, in a supercell of 48 atoms whose images lie 11.2 Å apart. There, at one mean-value k-point, away from Γ, VASP relaxed nine defect structures with PBEsol, and then, with r²SCAN+rVV10, the best at each charge that the defect held. A relaxation stops, often at its first step in the second functional, once it is predicted to gain under 4 meV more in the first or 8 meV in the second, and that gain is counted. One that runs out of steps may have up to 50 meV left. The size correction (after Kumagai and Oba) uses a static permittivity of 7 to 42 by axis.", "Only the nearest neighbours are listed, so longer bonds may be left out.", "The remaining notes are on the crystal's structure and ground state.", "Few compounds of Pa have been made, so a missing competing phase is likelier than usual.", "The gap in r²SCAN+rVV10 is typically 20 to 30% too narrow, by our tests.", "With spin–orbit coupling a gap in r²SCAN+rVV10 is usually too narrow, so it needn't be nearer the real one than the gap without."], "caution": "Some of these results are doubtful; see the notes after them.", "values": {"host_band_gap_eV": 2.06, "stable_charges": [1, -1], "further_charges_may_be_stable": true, "transition_levels": [{"charges": "+1/-1", "above_valence_band_eV": 1.04, "below_conduction_band_eV": 1.02}]}, "structure": {"cell": {"a": 7.24, "b": 12.52, "c": 7.479, "beta": 108.74}, "sites": [["K", "2a", 0, 0, 0], ["K", "4g", 0, 0.3246, 0], ["Pa", "2d", 0, 0.5, 0.5], ["Sn", "4h", 0, 0.1653, 0.5], ["S", "4i", 0.2609, 0, 0.7071], ["S", "8j", 0.2228, 0.3454, 0.7049]], "relaxed_in": "r²SCAN+rVV10", "starting_structure": "a calculated one from the Alexandria database"}, "ground_state": {"method": "r²SCAN+rVV10", "program": "our DFT code", "energy_above_hull_meV_per_atom": 0, "magnetic_order": "none"}, "notes_on_the_results": {"notes": ["VASP then ran HSE06 on three of the defect's structures and on the perfect cell, with the atoms held. Those are the states that were stable in r²SCAN or might become so, and the hybrid hasn't tested any other charge. The valence-band top is the perfect cell's highest level, moved by r²SCAN's step from its k-point to the true top, and the gap of 2.1 eV is HSE06's by our DFT code. These values leave out spin–orbit coupling, which narrows the ground state's gap by 0.16 eV.", "As the Fermi level rises through the gap, the defect's charge goes from +1 to −1. (+1/−1) lies 1.04 eV above the valence-band top and 1.02 eV below the conduction-band bottom. It takes more than one electron at once, but there the charge 0 lies 0.06 eV higher, so near that a negative U isn't shown.", "Counting from the valence-band top, the study from r²SCAN+rVV10's energies, in the same gap, has (+1/0) at 0.99 eV; (0/−1) at 1.01 eV.", "At a charge of −1, it has 6 S at 3.00 Å, where Sn had 6 S at 2.90 Å. At a charge of +1, it has 6 S at 2.72 Å, where Sn had 6 S at 2.90 Å.", "Much of the conduction-band bottom lies on Pa, whose 5f levels r²SCAN+rVV10 misplaces, so the defect's levels are less sure than usual."], "on_the_method": {"known_error": "Twenty donors' levels were 0.13 eV from measured ones on average, but the eight deeper than 0.1 eV were 0.3 off and the worst 1.2."}}, "run_times": {"this_property": ["Our DFT code, r²SCAN single point, 2 runs (12 atoms): 7 s (30 k-points) and 18 s (5×5×5 k-mesh) on 4 vCPUs (AMD EPYC).", "Our DFT code, r²SCAN single point with band energies, 2 runs (12 atoms, 30 k-points): 7 s (bands at 56 k-points) and 9 s (bands at 77 k-points) on 16 vCPUs (AMD EPYC).", "Our DFT code, r²SCAN single point with band energies (12 atoms, 63 k-points, bands at 4 k-points): 15 s on 4 vCPUs (AMD EPYC).", "Our DFT code, HSE06 single point with band energies (12 atoms, 60 k-points, bands at 4 k-points): 3.3 min on 16 vCPUs (Intel Xeon).", "Our DFT code, r²SCAN DFPT Γ-point phonons, permittivity and Born charges with their ground state (12 atoms, 84 k-points, 128-point k-mesh for the field's response in a reduced basis, 1,152-point k-mesh for the sum of the electric susceptibility): 14 min on 16 vCPUs (AMD EPYC).", "pydefect, finite-size charge corrections, 10 runs: 2 to 3 s each on 4 vCPUs, summing to 22 s.", "Its runs, timed or not, include those on the perfect crystal, and the semilocal search for the defect's structures."]}}